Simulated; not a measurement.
{"series": "Splitting the dimer of M(OH)3, in the gas", "what_changes": "the central atom, M", "about": "These values are gathered from the members' own records, and the series may have further members that aren't given here. A pair of members is compared in the methods that have both. The methods disagree on it if two put it in opposite orders, each by more than any stated margin, and it's otherwise too close to tell if one is within that margin. Signs are counted likewise. A percentage is null where the mean size is within the margin. Agreement between methods doesn't show that they're right.", "quantities": [{"quantity": "the reaction's enthalpy at 298 K, in kJ/mol", "methods_and_checks": ["Single points, in Gaussian bases, on PBE0-D3(BJ) structures, with shared vibrational and spin–orbit terms. CCSD(T) is in a triple-zeta basis, with MP2's correction to quadruple zeta. A member may never have been made. The check that follows covers only the members that are marked as within it. On 20 measured enthalpies of splitting dimers (halides of Li, Na, K, Al, Ga, In, Sn and Fe, and Al2Me6), ωB97M-V is off by a mean of 5 kJ/mol (3.1%), and passes the marks that were set beforehand."], "members": [{"member": "Sc(OH)3", "note": "The dimer is bridged by 2 OH. ωB97M-V's reaction energy is 25 kJ/mol below CCSD(T)'s 296 (both electronic), so the main value is unsure.", "ωB97M-V": 263.8, "PBE0-D3(BJ)": 259.2, "r²SCAN-D4": 261.9, "ωB97M(2)": 273.7, "CCSD(T)": 288.9}, {"member": "Y(OH)3", "note": "The dimer is bridged by 2 OH.", "ωB97M-V": 263.2, "PBE0-D3(BJ)": 258.0, "r²SCAN-D4": 262.0, "ωB97M(2)": 267.8, "CCSD(T)": 274.7}, {"member": "La(OH)3", "note": "The dimer is bridged by 2 OH.", "ωB97M-V": 218.0, "PBE0-D3(BJ)": 208.8, "r²SCAN-D4": 205.7, "ωB97M(2)": 225.5, "CCSD(T)": 230.4}, {"member": "Lu(OH)3", "note": "The dimer is bridged by 2 OH.", "ωB97M-V": 290.3, "PBE0-D3(BJ)": 285.2, "r²SCAN-D4": 296.2, "ωB97M(2)": 296.7, "CCSD(T)": 298.0}, {"member": "B(OH)3", "note": "The lowest dimer found is a loose pair, with no bonded bridge.", "ωB97M-V": 40.0, "PBE0-D3(BJ)": 42.3, "r²SCAN-D4": 42.1, "ωB97M(2)": 39.5, "CCSD(T)": 40.4}, {"member": "Al(OH)3", "note": "The dimer is bridged by 2 OH.", "ωB97M-V": 239.9, "PBE0-D3(BJ)": 240.4, "r²SCAN-D4": 245.2, "ωB97M(2)": 237.4, "CCSD(T)": 243.5}, {"member": "Ga(OH)3", "note": "The dimer is bridged by 2 OH.", "ωB97M-V": 178.9, "PBE0-D3(BJ)": 173.2, "r²SCAN-D4": 181.2, "ωB97M(2)": 177.7, "CCSD(T)": 182.8}, {"member": "In(OH)3", "note": "The dimer is bridged by 2 OH.", "ωB97M-V": 206.1, "PBE0-D3(BJ)": 195.3, "r²SCAN-D4": 204.4, "ωB97M(2)": 205.7, "CCSD(T)": 207.2}, {"member": "Sb(OH)3", "note": "The dimer is bridged by 1 OH.", "ωB97M-V": 69.5, "PBE0-D3(BJ)": 66.5, "r²SCAN-D4": 69.5, "ωB97M(2)": 67.7, "CCSD(T)": 68.8}, {"member": "Bi(OH)3", "note": "The dimer is bridged by 2 OH.", "ωB97M-V": 88.9, "PBE0-D3(BJ)": 83.2, "r²SCAN-D4": 88.0, "ωB97M(2)": 88.7, "CCSD(T)": 89.5}], "agreement": {"margin": 4.0, "all methods": {"on_each_member's_sign": {"agree": 10, "disagree": 0}, "on_each_pair's_order": {"agree": 43, "disagree": 0, "too_close_to_tell": 2}}, "PBE0-D3(BJ) against ωB97M-V": {"on_each_member's_sign": {"agree": 10, "disagree": 0}, "on_each_pair's_order": {"agree": 44, "disagree": 0, "too_close_to_tell": 1}, "mean_difference": -4.65, "mean_absolute_difference_as_percent_of_the_mean_size": 2.8, "mean_absolute_difference_in_changes_between_members_as_percent_of_their_mean_size": 4.3}, "r²SCAN-D4 against ωB97M-V": {"on_each_member's_sign": {"agree": 10, "disagree": 0}, "on_each_pair's_order": {"agree": 43, "disagree": 0, "too_close_to_tell": 2}, "mean_difference": -0.24, "mean_absolute_difference_as_percent_of_the_mean_size": 1.8, "mean_absolute_difference_in_changes_between_members_as_percent_of_their_mean_size": 5.2}, "ωB97M(2) against ωB97M-V": {"on_each_member's_sign": {"agree": 10, "disagree": 0}, "on_each_pair's_order": {"agree": 44, "disagree": 0, "too_close_to_tell": 1}, "mean_difference": 2.18, "mean_absolute_difference_as_percent_of_the_mean_size": 1.9, "mean_absolute_difference_in_changes_between_members_as_percent_of_their_mean_size": 4.9}, "CCSD(T) against ωB97M-V": {"on_each_member's_sign": {"agree": 10, "disagree": 0}, "on_each_pair's_order": {"agree": 44, "disagree": 0, "too_close_to_tell": 1}, "mean_difference": 6.56, "mean_absolute_difference_as_percent_of_the_mean_size": 3.6, "mean_absolute_difference_in_changes_between_members_as_percent_of_their_mean_size": 8.4}}}]}